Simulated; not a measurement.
{"series": "Ions by the loss of iPr from M(iPr)2, in the gas", "what_changes": "the central atom, M", "about": "These values are gathered from the members' own records, and the series may have further members that aren't given here. A pair of members is compared in the methods that have both. The methods disagree on it if two put it in opposite orders, each by more than any stated margin, and it's otherwise too close to tell if one is within that margin. Signs are counted likewise. A percentage is null where the mean size is within the margin. Agreement between methods doesn't show that they're right.", "quantities": [{"quantity": "the threshold at 0 K of dissociative attachment, with the electron on what is lost, in eV", "methods_and_checks": ["A threshold is the least energy that an electron has to bring for the parts at rest, with no barrier or resonance calculated, and a negative one means that the step gives out energy. Single points in PySCF, in a triple-zeta basis with diffuse functions (quadruple zeta for CCSD(T)), on ωB97X-D3(BJ) structures, with a shared spin–orbit shift and, unless the value is vertical, zero-point energy. A member may never have been made. Each ion has the lowest form that any start reached. Other isomers weren't searched for, and may lie lower. Thresholds of attachment aren't checked against measurements."], "members": [{"member": "e⁻ + Mg(iPr)2 → Mg(iPr) + iPr⁻", "ωB97M-V": 2.39, "PBE0-D3(BJ)": 2.25, "r²SCAN-D4": 2.14, "B2GP-PLYP-D3(BJ)": 2.34, "CCSD(T)": 2.38}, {"member": "e⁻ + Zn(iPr)2 → Zn(iPr) + iPr⁻", "ωB97M-V": 2.81, "PBE0-D3(BJ)": 2.76, "r²SCAN-D4": 2.67, "B2GP-PLYP-D3(BJ)": 2.82, "CCSD(T)": 2.92}, {"member": "e⁻ + Al(iPr)2 → Al(iPr) + iPr⁻", "ωB97M-V": 1.63, "PBE0-D3(BJ)": 1.91, "r²SCAN-D4": 1.95, "B2GP-PLYP-D3(BJ)": 1.79, "CCSD(T)": 1.68}, {"member": "e⁻ + Ga(iPr)2 → Ga(iPr) + iPr⁻", "ωB97M-V": 1.32, "PBE0-D3(BJ)": 1.48, "r²SCAN-D4": 1.5, "B2GP-PLYP-D3(BJ)": 1.43, "CCSD(T)": 1.34}, {"member": "e⁻ + In(iPr)2 → In(iPr) + iPr⁻", "ωB97M-V": 1.06, "PBE0-D3(BJ)": 1.15, "r²SCAN-D4": 1.15, "B2GP-PLYP-D3(BJ)": 1.06, "CCSD(T)": 1.01}, {"member": "e⁻ + Se(iPr)2 → Se(iPr) + iPr⁻", "ωB97M-V": 2.8, "PBE0-D3(BJ)": 2.86, "r²SCAN-D4": 2.74, "B2GP-PLYP-D3(BJ)": 2.85, "CCSD(T)": 2.83}, {"member": "e⁻ + Te(iPr)2 → Te(iPr) + iPr⁻", "note": "Te(iPr) keeps 1 imaginary mode, of up to 65i cm⁻¹, which pushing the atoms that way didn't remove.", "ωB97M-V": 2.31, "PBE0-D3(BJ)": 2.39, "r²SCAN-D4": 2.24, "B2GP-PLYP-D3(BJ)": 2.38, "CCSD(T)": 2.32}], "agreement": {"margin": 0.05, "all methods": {"on_each_member's_sign": {"agree": 7, "disagree": 0}, "on_each_pair's_order": {"agree": 19, "disagree": 2}}, "PBE0-D3(BJ) against ωB97M-V": {"on_each_member's_sign": {"agree": 7, "disagree": 0}, "on_each_pair's_order": {"agree": 19, "disagree": 1, "too_close_to_tell": 1}, "mean_difference": 0.0686, "mean_absolute_difference_as_percent_of_the_mean_size": 6.0, "mean_absolute_difference_in_changes_between_members_as_percent_of_their_mean_size": 19.1}, "r²SCAN-D4 against ωB97M-V": {"on_each_member's_sign": {"agree": 7, "disagree": 0}, "on_each_pair's_order": {"agree": 19, "disagree": 1, "too_close_to_tell": 1}, "mean_difference": 0.01, "mean_absolute_difference_as_percent_of_the_mean_size": 7.8, "mean_absolute_difference_in_changes_between_members_as_percent_of_their_mean_size": 28.0}, "B2GP-PLYP-D3(BJ) against ωB97M-V": {"on_each_member's_sign": {"agree": 7, "disagree": 0}, "on_each_pair's_order": {"agree": 19, "disagree": 0, "too_close_to_tell": 2}, "mean_difference": 0.05, "mean_absolute_difference_as_percent_of_the_mean_size": 3.1, "mean_absolute_difference_in_changes_between_members_as_percent_of_their_mean_size": 10.1}, "CCSD(T) against ωB97M-V": {"on_each_member's_sign": {"agree": 7, "disagree": 0}, "on_each_pair's_order": {"agree": 20, "disagree": 0, "too_close_to_tell": 1}, "mean_difference": 0.0229, "mean_absolute_difference_as_percent_of_the_mean_size": 2.0, "mean_absolute_difference_in_changes_between_members_as_percent_of_their_mean_size": 6.9}}}, {"quantity": "the threshold at 0 K of dissociative ionisation, in eV", "methods_and_checks": ["A threshold is the least energy that an electron has to bring for the parts at rest, with no barrier or resonance calculated, and a negative one means that the step gives out energy. Single points in PySCF, in a triple-zeta basis with diffuse functions (quadruple zeta for CCSD(T)), on ωB97X-D3(BJ) structures, with a shared spin–orbit shift and, unless the value is vertical, zero-point energy. A member may never have been made. Each ion has the lowest form that any start reached. Other isomers weren't searched for, and may lie lower. The check that follows covers only the members that are marked as within it. On 16 measured thresholds of dissociative ionisation (of halomethanes, three hydrides and three carbonyls), ωB97M-V is off by a mean of 0.25 eV (2.1%), which passes the limit of 3% that was set beforehand, as do its trends."], "members": [{"member": "e⁻ + Mg(iPr)2 → Mg(iPr)⁺ + iPr + 2 e⁻", "ωB97M-V": 8.37, "PBE0-D3(BJ)": 8.22, "r²SCAN-D4": 8.11, "B2GP-PLYP-D3(BJ)": 8.25, "CCSD(T)": 8.41}, {"member": "e⁻ + Zn(iPr)2 → Zn(iPr)⁺ + iPr + 2 e⁻", "ωB97M-V": 9.28, "PBE0-D3(BJ)": 9.1, "r²SCAN-D4": 9.08, "B2GP-PLYP-D3(BJ)": 9.17, "CCSD(T)": 9.45}, {"member": "e⁻ + Al(iPr)2 → Al(iPr)⁺ + iPr + 2 e⁻", "ωB97M-V": 8.48, "PBE0-D3(BJ)": 8.55, "r²SCAN-D4": 8.52, "B2GP-PLYP-D3(BJ)": 8.57, "CCSD(T)": 8.77}, {"member": "e⁻ + Ga(iPr)2 → Ga(iPr)⁺ + iPr + 2 e⁻", "ωB97M-V": 8.07, "PBE0-D3(BJ)": 7.99, "r²SCAN-D4": 7.97, "B2GP-PLYP-D3(BJ)": 8.09, "CCSD(T)": 8.27}, {"member": "e⁻ + In(iPr)2 → In(iPr)⁺ + iPr + 2 e⁻", "ωB97M-V": 7.4, "PBE0-D3(BJ)": 7.24, "r²SCAN-D4": 7.17, "B2GP-PLYP-D3(BJ)": 7.28, "CCSD(T)": 7.48}, {"member": "e⁻ + Se(iPr)2 → Se(iPr)⁺ + iPr + 2 e⁻", "ωB97M-V": 11.04, "PBE0-D3(BJ)": 10.91, "r²SCAN-D4": 10.78, "B2GP-PLYP-D3(BJ)": 10.99, "CCSD(T)": 11.16}, {"member": "e⁻ + Te(iPr)2 → Te(iPr)⁺ + iPr + 2 e⁻", "ωB97M-V": 10.13, "PBE0-D3(BJ)": 10.02, "r²SCAN-D4": 9.84, "B2GP-PLYP-D3(BJ)": 10.07, "CCSD(T)": 10.19}], "agreement": {"margin": 0.05, "all methods": {"on_each_member's_sign": {"agree": 7, "disagree": 0}, "on_each_pair's_order": {"agree": 21, "disagree": 0}}, "PBE0-D3(BJ) against ωB97M-V": {"on_each_member's_sign": {"agree": 7, "disagree": 0}, "on_each_pair's_order": {"agree": 21, "disagree": 0}, "mean_difference": -0.106, "mean_absolute_difference_as_percent_of_the_mean_size": 1.4, "mean_absolute_difference_in_changes_between_members_as_percent_of_their_mean_size": 6.0}, "r²SCAN-D4 against ωB97M-V": {"on_each_member's_sign": {"agree": 7, "disagree": 0}, "on_each_pair's_order": {"agree": 21, "disagree": 0}, "mean_difference": -0.186, "mean_absolute_difference_as_percent_of_the_mean_size": 2.2, "mean_absolute_difference_in_changes_between_members_as_percent_of_their_mean_size": 8.6}, "B2GP-PLYP-D3(BJ) against ωB97M-V": {"on_each_member's_sign": {"agree": 7, "disagree": 0}, "on_each_pair's_order": {"agree": 21, "disagree": 0}, "mean_difference": -0.05, "mean_absolute_difference_as_percent_of_the_mean_size": 0.9, "mean_absolute_difference_in_changes_between_members_as_percent_of_their_mean_size": 6.1}, "CCSD(T) against ωB97M-V": {"on_each_member's_sign": {"agree": 7, "disagree": 0}, "on_each_pair's_order": {"agree": 21, "disagree": 0}, "mean_difference": 0.137, "mean_absolute_difference_as_percent_of_the_mean_size": 1.5, "mean_absolute_difference_in_changes_between_members_as_percent_of_their_mean_size": 7.0}}}, {"quantity": "the threshold at 0 K of dissociative attachment, with the electron on what remains, in eV", "methods_and_checks": ["A threshold is the least energy that an electron has to bring for the parts at rest, with no barrier or resonance calculated, and a negative one means that the step gives out energy. Single points in PySCF, in a triple-zeta basis with diffuse functions (quadruple zeta for CCSD(T)), on ωB97X-D3(BJ) structures, with a shared spin–orbit shift and, unless the value is vertical, zero-point energy. A member may never have been made. Each ion has the lowest form that any start reached. Other isomers weren't searched for, and may lie lower. Thresholds of attachment aren't checked against measurements."], "members": [{"member": "e⁻ + Mg(iPr)2 → Mg(iPr)⁻ + iPr", "ωB97M-V": 1.2, "PBE0-D3(BJ)": 1.01, "r²SCAN-D4": 0.93, "B2GP-PLYP-D3(BJ)": 1.18, "CCSD(T)": 1.17}, {"member": "e⁻ + Zn(iPr)2 → Zn(iPr)⁻ + iPr", "ωB97M-V": 1.72, "PBE0-D3(BJ)": 1.63, "r²SCAN-D4": 1.55, "B2GP-PLYP-D3(BJ)": 1.72, "CCSD(T)": 1.85}, {"member": "e⁻ + In(iPr)2 → In(iPr)⁻ + iPr", "ωB97M-V": 0.55, "PBE0-D3(BJ)": 0.4, "r²SCAN-D4": 0.3, "B2GP-PLYP-D3(BJ)": 0.49, "CCSD(T)": 0.51}, {"member": "e⁻ + Se(iPr)2 → Se(iPr)⁻ + iPr", "ωB97M-V": 0.69, "PBE0-D3(BJ)": 0.67, "r²SCAN-D4": 0.49, "B2GP-PLYP-D3(BJ)": 0.69, "CCSD(T)": 0.71}, {"member": "e⁻ + Te(iPr)2 → Te(iPr)⁻ + iPr", "ωB97M-V": 0.3, "PBE0-D3(BJ)": 0.28, "r²SCAN-D4": 0.1, "B2GP-PLYP-D3(BJ)": 0.33, "CCSD(T)": 0.31}], "agreement": {"margin": 0.05, "all methods": {"on_each_member's_sign": {"agree": 5, "disagree": 0}, "on_each_pair's_order": {"agree": 10, "disagree": 0}}, "PBE0-D3(BJ) against ωB97M-V": {"on_each_member's_sign": {"agree": 5, "disagree": 0}, "on_each_pair's_order": {"agree": 10, "disagree": 0}, "mean_difference": -0.094, "mean_absolute_difference_as_percent_of_the_mean_size": 10.5, "mean_absolute_difference_in_changes_between_members_as_percent_of_their_mean_size": 13.5}, "r²SCAN-D4 against ωB97M-V": {"on_each_member's_sign": {"agree": 5, "disagree": 0}, "on_each_pair's_order": {"agree": 10, "disagree": 0}, "mean_difference": -0.218, "mean_absolute_difference_as_percent_of_the_mean_size": 24.4, "mean_absolute_difference_in_changes_between_members_as_percent_of_their_mean_size": 7.2}, "B2GP-PLYP-D3(BJ) against ωB97M-V": {"on_each_member's_sign": {"agree": 5, "disagree": 0}, "on_each_pair's_order": {"agree": 10, "disagree": 0}, "mean_difference": -0.01, "mean_absolute_difference_as_percent_of_the_mean_size": 2.5, "mean_absolute_difference_in_changes_between_members_as_percent_of_their_mean_size": 5.7}, "CCSD(T) against ωB97M-V": {"on_each_member's_sign": {"agree": 5, "disagree": 0}, "on_each_pair's_order": {"agree": 10, "disagree": 0}, "mean_difference": 0.018, "mean_absolute_difference_as_percent_of_the_mean_size": 5.2, "mean_absolute_difference_in_changes_between_members_as_percent_of_their_mean_size": 11.2}}}]}